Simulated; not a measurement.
{"formula": "SrNiIr", "space_group": "Imma", "property": "relaxed structure and formation energy", "method": {"name": "r²SCAN", "program": "dft", "known_error": "On magnetic metals in our tests, it missed measured formation enthalpies by 0.08 eV per atom and volumes by 2% on average. Its competing phases and elements may have used any of our builds. Put on one zero, their energies agreed within 0.13 meV per atom in nine of ten, but about one magnetic run in fifty ended in another state."}, "notes": ["A learned potential took the relaxation's first steps, and DFT finished it. No distortion of lower symmetry was looked for, except any that an order of spins or orbitals brings, so the crystal may be unstable against one.", "The values with spin–orbit coupling rest on a further run, with no atom moved and the spins started along c. All the others leave it out.", "The hull is built from a list of measured and predicted phases of these elements, in the same method. Most of those were relaxed by a learned potential and then loosely by DFT, which in a few left the potential's cell as it was.", "In our tests the cohesive energies of 22 transition metals missed by 0.4 eV per atom on average, and a compound carries its elements' errors in proportion.", "The states at the Fermi level are averaged over about 0.1 eV.", "The formation energy is relative to fcc Sr (ferromagnetic in r²SCAN, unlike the real metal; the moments lower that metal by about 8 meV per Sr atom), ferromagnetic fcc Ni and fcc Ir.", "Our list of phases has no other structure of this formula, so none was compared."], "caution": "Some of these results are doubtful; see the notes after them.", "values": {"formation_energy_eV_per_atom": -0.182, "energy_above_hull_meV_per_atom": 58, "cohesive_energy_eV_per_atom": 4.71, "band_gap_eV": 0.0, "states_at_fermi_level_per_eV_per_atom": 0.57, "unenhanced_sommerfeld_coefficient_mJ_per_K2_per_mol_of_atoms": 1.34, "density_g_per_cm3": 10.5, "volume_Å3_per_atom": 17.84, "magnetic_order": "ferromagnetic", "kind_of_order_is_decided_in_this_method": true, "net_moment_μB_per_formula_unit": 0.32, "formation_energy_with_spin_orbit_eV_per_atom": -0.181, "band_gap_with_spin_orbit_eV": 0.0, "states_at_fermi_level_with_spin_orbit_per_eV_per_atom": 0.59, "dimensions_of_bonding": 3, "is_polar": false, "nearest_neighbours_Å": {"Ir–Ir": 2.63, "Ni–Ir": 2.67, "Sr–Ni": 3.09}, "neighbours": {"Sr": "6 Ni (4 at 3.09 and 2 at 3.15 Å), 6 Ir (2 at 3.11 and 4 at 3.15 Å) and 4 Sr (2 at 3.25 and 2 at 3.28 Å)", "Ni": "4 Ir at 2.67 Å, 2 Ni at 2.69 Å and 6 Sr (4 at 3.09 and 2 at 3.15 Å) [icosahedron]", "Ir": "2 Ir at 2.63 Å, 4 Ni at 2.67 Å and 6 Sr (2 at 3.11 and 4 at 3.15 Å) [icosahedron]"}, "lowest_mixture_of_other_formulas": [{"formula": "SrIr", "space_group": "P6_3/mmc", "share_of_atoms": 0.667, "formation_energy_eV_per_atom": -0.361, "structure_is_by_analogy": true}, {"formula": "Ni", "share_of_atoms": 0.333}], "energy_above_that_mixture_meV_per_atom": 58}, "structure": {"cell": {"a": 5.251, "b": 5.389, "c": 7.565}, "sites": [["Sr", "4e", 0, 0.25, 0.6231], ["Ni", "4a", 0, 0, 0], ["Ir", "4c", 0.25, 0.25, 0.25]], "relaxed_in": "r²SCAN", "before_relaxation": {"source": "a calculated one from the Alexandria database", "space_group": "Imma", "cell": {"a": 5.287, "b": 5.428, "c": 7.656}, "sites": [["Sr", "4e", 0, 0.25, 0.6229], ["Ni", "4a", 0, 0, 0], ["Ir", "4c", 0.25, 0.25, 0.25]]}}, "notes_on_the_results": {"notes": ["The relaxed crystal is itself among the listed phases, one from Alexandria.", "DFT often gives a metal weak moments that the real one lacks, so this one's may not be real."]}, "run_times": {"relaxation_and_ground_state": ["The learned potential PET-OMat, first guess at the structure, which DFT may not use (6 atoms): 9 s on 4 vCPUs (AMD EPYC).", "r²SCAN single point, 11 runs: from 7 s (6 atoms, 300 k-points, light settings) to 2.9 min (12 atoms, 192 k-points, spin-polarised, light settings) on 4 vCPUs, summing to 10 min.", "r²SCAN relaxation, 2 runs (6 atoms, spin-polarised, 4 steps): 29 s (7×7×7 k-mesh) and 58 s (10×10×10 k-mesh) on 4 vCPUs.", "r²SCAN relaxation (12 atoms, 500 k-points, spin-polarised, 4 steps): 5 s on one H100 GPU.", "r²SCAN single point, 2 runs (spin-polarised, light settings): 38 s (12 atoms, 150 k-points) and 71 s (6 atoms, 300 k-points) on 4 vCPUs.", "r²SCAN single point with band energies (6 atoms, 10×10×10 k-mesh, bands at 322 k-points, spin-polarised): 38 s on 4 vCPUs (AMD EPYC 9R45).", "r²SCAN single point with density of states (6 atoms, 6×6×6 k-mesh, 12×12×12 k-mesh for the density of states, spin-polarised): 28 s on 4 vCPUs (Intel Xeon Platinum 8375C).", "r²SCAN+SOC single point with density of states (6 atoms, 6×6×6 k-mesh, 12×12×12 k-mesh for the density of states): 14 min on 4 vCPUs (AMD EPYC 7R43).", "Together these used 1.9 vCPU-hours and 5 s of an H100."]}}